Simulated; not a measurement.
{"formula": "LaY2Pt", "space_group": "Cmcm", "property": "a calculation that gave no result", "of": {"calculation": "magnetocrystalline anisotropy", "settings": {"functional": "r2SCAN", "self-consistent": false}}, "method": {"name": "magnetocrystalline anisotropy, for the crystal as relaxed in r²SCAN", "program": "dft"}, "caution": "The crystal's structure or ground state is in some doubt; see the notes after the results.", "structure": {"cell": {"a": 3.84, "b": 12.71, "c": 9.685}, "sites": [["La", "4c", 0, 0.0757, 0.25], ["Y", "8f", 0, 0.3573, 0.0679], ["Pt", "4c", 0, 0.7599, 0.25]], "relaxed_in": "r²SCAN", "starting_structure": "a calculated one from the Alexandria database"}, "ground_state": {"method": "r²SCAN", "program": "dft", "energy_above_hull_meV_per_atom": 53, "magnetic_order": "ferromagnetic", "kind_of_order_is_decided_in_this_method": false}, "notes_on_the_results": {"notes": ["The anisotropy is not settled, since the spins' response to spin–orbit coupling could not be solved.", "The remaining notes are on the crystal's structure and ground state.", "Another structure of this formula, one from Alexandria in space group Pnma, lies 30 meV per atom below the crystal.", "The magnetic order is undecided, since a rougher run with opposed spins, which are slight within the atomic spheres, ended near or below parallel spins and wasn't followed up. DFT often gives a metal weak moments that the real one lacks, so this one's may not be real."]}, "run_times": {"this_calculation": ["r²SCAN single point with force-theorem magnetic anisotropy, stopped by an error (8 atoms, 192 k-points, spin-polarised): 58 s on 16 vCPUs (Intel Xeon)."]}}